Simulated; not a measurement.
{"formula": "Li4As2O7", "space_group": "P-1", "property": "elastic stiffness", "method": {"name": "r²SCAN, from the stresses under strains of about 1% with the atoms relaxed, at 0 K", "program": "dft", "known_error": "In our tests of r²SCAN on semiconductors and insulators without moments, the bulk modulus was typically 6% from the measured one (167 crystals), and the shear modulus 4%, mostly too high (57)."}, "notes": ["The constants are the independent ones, in Voigt's notation, with x along a and y in the plane of a and b.", "The first three moduli are a polycrystal's, as Hill's means of Reuss's and Voigt's bounds, and they give the sound speeds and the Debye temperature. The hydrostatic bulk modulus is a single crystal's, in the limit of zero pressure. The minimum conductivity is Cahill's estimate of what vibrations alone would carry in the same solid fully disordered, at high temperature, and isn't the crystal's.", "An elastically stable crystal can still have unstable vibrations.", "The remaining notes are on the crystal's structure and ground state.", "The gap in r²SCAN is typically 20 to 30% too narrow, by our tests."], "values": {"bulk_modulus_GPa": 52.2, "shear_modulus_GPa": 29.5, "young_modulus_GPa": 74.6, "poisson_ratio": 0.26, "elastically_stable": true, "elastic_constants_GPa": {"C11": 93.7, "C12": 31.0, "C13": 30.2, "C22": 102, "C23": 34.8, "C33": 88.1, "C44": 29.7, "C55": 35.6, "C66": 26.8, "C14": 1.2, "C15": -3.5, "C16": -8.0, "C24": 14.2, "C25": -0.2, "C26": -1.7, "C34": -8.8, "C35": -3.9, "C36": -5.0, "C45": -1.1, "C46": -1.0, "C56": 1.9}, "density_g_per_cm3": 3.19, "hydrostatic_bulk_modulus_GPa": 51.5, "bulk_modulus_bounds_GPa": [51.5, 52.9], "shear_modulus_bounds_GPa": [28.1, 30.9], "universal_anisotropy_index": 0.53, "bulk_over_shear_modulus": 1.77, "young_moduli_along_x_y_z_GPa": [77.6, 73.8, 64.9], "linear_compressibilities_along_x_y_z_per_TPa": [6.98, 5.44, 7.01], "longitudinal_sound_speed_km_per_s": 5.36, "transverse_sound_speed_km_per_s": 3.04, "mean_sound_speed_km_per_s": 3.38, "debye_temperature_K": 445, "minimum_lattice_thermal_conductivity_W_per_m_K": 1.2}, "structure": {"cell": {"a": 5.272, "b": 7.855, "c": 8.142, "alpha": 63.48, "beta": 89.63, "gamma": 89.53}, "sites": [["Li", "2i", 0.1827, 0.3669, 0.0193], ["Li", "2i", 0.1898, 0.5245, 0.5963], ["Li", "2i", 0.3113, 0.2375, 0.4552], ["Li", "2i", 0.3145, 0.8173, 0.7463], ["As", "2i", 0.1821, 0.945, 0.3235], ["As", "2i", 0.3193, 0.6512, 0.1756], ["O", "2i", 0.1303, 0.052, 0.6528], ["O", "2i", 0.1786, 0.4944, 0.3702], ["O", "2i", 0.1923, 0.6374, 0.9935], ["O", "2i", 0.2459, 0.8821, 0.1443], ["O", "2i", 0.3108, 0.1618, 0.2495], ["O", "2i", 0.3234, 0.7793, 0.5123], ["O", "2i", 0.3682, 0.3776, 0.814]], "relaxed_in": "r²SCAN", "starting_structure": "a calculated one from the Materials Cloud three-dimensional crystals database, as copied in the data set Massive Atomic Diversity"}, "ground_state": {"method": "r²SCAN", "program": "dft", "energy_above_hull_meV_per_atom": 8, "magnetic_order": "none"}, "run_times": {"this_property": ["r²SCAN relaxation in a fixed cell for the elastic constants, 13 runs (26 atoms, 72 k-points): from 12 s (3 steps) to 33 s (5 steps) on 16 vCPUs (AMD EPYC), summing to 5.5 min."]}}